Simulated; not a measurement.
{"formula": "GeSiS4", "space_group": "I-4", "property": "point defect", "of": {"defect": "Mn on Ge's site"}, "method": {"name": "HSE06 supercell at one k-point, with the atoms held where r²SCAN left them after a search in PBEsol, and corrected for its size", "program": "VASP 6.6.1, with our DFT code for the band gap and the permittivities, and pydefect 0.10.1 for the correction", "known_error": "Twelve levels of V to Ni in five semiconductors, none an oxide or halide, lay 0.2 eV too near the valence band on average and up to 0.75."}, "notes": ["Charges from +3 to −3 were calculated, in a supercell of 48 atoms whose images lie 11.2 Å apart. There, at one mean-value k-point, away from Γ, VASP relaxed 36 defect structures with PBEsol, and then, with r²SCAN, the best at each charge that the defect held. A relaxation stops, often at its first step in the second functional, once it is predicted to gain under 4 meV more in the first or 8 meV in the second, and that gain is counted. One that runs out of steps may have up to 50 meV left. The size correction (after Kumagai and Oba) uses a static permittivity of 7.2 to 8.6 by axis.", "VASP then ran HSE06 on six of the defect's structures and on the perfect cell, with the atoms held. Those are the states that were stable in r²SCAN or might become so, and the hybrid hasn't tested any other charge. The valence-band top is the perfect cell's highest level, moved by r²SCAN's step from its k-point to the true top, and the gap of 3.6 eV is HSE06's by our DFT code.", "Where Mn has a partly filled d or f shell, its levels are less sure, since its structures and spins are r²SCAN's, and a hybrid too can misplace such a shell.", "Only the nearest neighbours are listed, so longer bonds may be left out.", "The remaining notes are on the crystal's structure and ground state.", "The gap in r²SCAN is typically 20 to 30% too narrow, by our tests."], "caution": "Some of these results are doubtful; see the notes after them.", "structure": {"cell": {"a": 5.616, "c": 8.853}, "sites": [["Ge", "2a", 0, 0, 0], ["Si", "2c", 0, 0.5, 0.25], ["S", "8g", 0.223, 0.2591, 0.1288]], "relaxed_in": "r²SCAN", "starting_structure": "a calculated one from the Alexandria database"}, "values": {"host_band_gap_eV": 3.58, "stable_charges": [1, 0, -1, -2], "transition_levels": [{"charges": "+1/0", "above_valence_band_eV": 0.27, "below_conduction_band_eV": 3.31}, {"charges": "0/-1", "above_valence_band_eV": 1.05, "below_conduction_band_eV": 2.53}, {"charges": "-1/-2", "above_valence_band_eV": 2.17, "below_conduction_band_eV": 1.41}]}, "ground_state": {"method": "r²SCAN", "program": "our DFT code", "energy_above_hull_meV_per_atom": 9, "magnetic_order": "none"}, "notes_on_the_results": {"notes": ["As the Fermi level rises through the gap, the defect's charge goes from +1 to 0, then −1, then −2. (+1/0) lies 0.27 eV above the valence-band top and 3.31 eV below the conduction-band bottom. (0/−1) lies 1.05 eV above the valence-band top and 2.53 eV below the conduction-band bottom. (−1/−2) lies 2.17 eV above the valence-band top and 1.41 eV below the conduction-band bottom.", "Counting from the valence-band top, the study from r²SCAN's energies, in the same gap, has (+1/0) at 0.76 eV; (0/−1) at 1.47 eV; (−1/−2) at 2.54 eV.", "At a charge of +1, with two unpaired electrons and 77% of the atoms' spin on one Mn, it has 4 S at 2.13 Å, where Ge had 4 S at 2.23 Å. At a charge of 0, with three unpaired electrons and 85% of the atoms' spin on one Mn, it has 4 S at 2.19 to 2.21 Å, where Ge had 4 S at 2.23 Å. At a charge of −1, with four unpaired electrons and 94% of the atoms' spin on one Mn, it has 4 S at 2.29 Å, where Ge had 4 S at 2.23 Å. At a charge of −2, with five unpaired electrons and 98% of the atoms' spin on one Mn, it has 4 S at 2.38 Å, where Ge had 4 S at 2.23 Å.", "HSE06 often makes so wide a gap too narrow, by a few tenths of an eV or, in the widest, by over 2 eV, so levels may lie further from one edge or both than is given, and one just inside the true gap may be missed."]}, "run_times": {"this_property": ["Our DFT code, r²SCAN single point (6 atoms, 4×4×4 k-mesh): 13 s on 4 vCPUs (AMD EPYC 7571).", "Our DFT code, HSE06 single point with band energies (6 atoms, 4×4×4 k-mesh, bands at 2 k-points): 17 s on 16 vCPUs (AMD EPYC).", "Our DFT code, r²SCAN single point with band energies (6 atoms, 5×5×5 k-mesh, bands at 4 k-points): 7 s on 4 vCPUs (AMD EPYC).", "Our DFT code, r²SCAN DFPT Γ-point phonons, permittivity and Born charges with their ground state (6 atoms, 4×4×4 k-mesh, further k-points of its own for the field's response): 29 s on 4 vCPUs (Intel Xeon Platinum 8488C).", "pydefect, finite-size charge corrections, 42 runs: 1 to 2 s each on 4 vCPUs, summing to 81 s.", "Its runs, timed or not, include those on the perfect crystal, and the semilocal search for the defect's structures."]}}